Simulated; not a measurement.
{"formula": "Cu2CdSnTe3S", "space_group": "Cm", "property": "band gap", "method": {"name": "HSE06, without phonons or spin–orbit coupling, but for the values that name the coupling", "program": "dft", "known_error": "In our tests on 80 compounds of Cu or Ag, HSE06 missed the measured gap by 0.35 eV on average, and was usually too narrow."}, "notes": ["The change that spin–orbit coupling makes to the gap is from HSE06 made self-consistent with it.", "Coordinates of k are in the reciprocal axes of the conventional cell.", "The remaining notes are on the crystal's structure and ground state.", "The ground state's two gaps alone don't show whether spin–orbit coupling has inverted the bands."], "structure": {"cell": {"a": 8.544, "b": 8.569, "c": 7.3, "beta": 125.2}, "sites": [["Cu", "4b", 0, 0.2241, 0], ["Cd", "2a", 0.4687, 0, 0.4588], ["Sn", "2a", 0.0053, 0, 0.4693], ["Te", "2a", 0.6062, 0, 0.1873], ["Te", "4b", 0.1336, 0.25, 0.763], ["S", "2a", 0.101, 0, 0.2046]], "relaxed_in": "r²SCAN+rVV10", "starting_structure": "a calculated one from the Open Quantum Materials Database"}, "values": {"band_gap_eV": 0.73, "gap_type": "direct", "valence_top_at": "Γ", "conduction_bottom_at": "Γ", "least_direct_gap_eV": 0.73, "band_gap_with_spin_orbit_eV": 0.59, "gap_type_with_spin_orbit": "indirect, but nearly direct", "least_direct_gap_with_spin_orbit_eV": 0.6}, "ground_state": {"method": "r²SCAN+rVV10", "program": "dft", "energy_above_hull_meV_per_atom": 32, "band_gap_eV": 0.18, "band_gap_with_spin_orbit_eV": 0.1, "magnetic_order": "none"}, "notes_on_the_results": {"notes": ["The conduction bands are as low at the zone-boundary point k = (1, 0, −0.5), to within 0.01 eV."]}, "run_times": {"this_property": ["HSE06 single point with band energies, 4 runs (8 atoms): from 22 s (45 k-points, bands at 3 k-points) to 54 s (75 k-points, bands at 5 k-points) on 16 vCPUs, summing to 2.3 min.", "HSE06 single point, 2 runs (8 atoms): 35 s (45 k-points) and 97 s (75 k-points) on 16 vCPUs.", "HSE06+SOC single point with band energies, 4 runs (8 atoms, 45 k-points): from 2.8 min to 9.8 min (both of those: bands at 17 k-points) on 32 vCPUs, summing to 20 min.", "Together these used 12 vCPU-hours."]}}